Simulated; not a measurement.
{"formula": "Y2Hf2O5S2", "space_group": "I4/mmm", "property": "electronic permittivity and Born charges", "method": {"name": "HSE06 perturbation theory, with the ions held, on the structure from r²SCAN", "program": "dft", "known_error": "In our tests of HSE06 on 19 crystals without moments, the electronic permittivity was typically 2% from the measured one, and at worst 35% too low."}, "notes": ["The indices and the reflectance, at normal incidence, hold well below the gap and above the vibrations, and the polarisability is by Clausius and Mossotti's relation. A single permittivity is a mean over directions, and the single index and the reflectance follow from the mean electronic permittivity. The principal indices are listed lowest first, and the birefringence is their spread.", "Tensors have x along a and y in the plane of a and b, and a Born tensor is that of the atom at its site's listed position, with a row for each direction of the field. An element's sites are numbered in the structure's order.", "The structure's stability wasn't tested in HSE06.", "The values leave out spin–orbit coupling.", "The remaining notes are on the crystal's structure and ground state.", "The gap in r²SCAN is typically 20 to 30% too narrow, by our tests."], "caution": "Some of these results are doubtful; see the notes after them.", "values": {"electronic_permittivity": 4.56, "refractive_index": 2.14, "principal_refractive_indices": [2.097, 2.156, 2.156], "birefringence": 0.059, "reflectance_below_the_gap": 0.131, "electronic_polarisability_Å3_per_formula_unit": 23.5, "electronic_permittivity_tensor": [[4.65, 0, 0], [0, 4.65, 0], [0, 0, 4.4]], "born_charges_e": [{"site": "Y", "mean": 3.63, "tensor": [[3.96, 0, 0], [0, 3.96, 0], [0, 0, 2.99]]}, {"site": "Hf", "mean": 5.36, "tensor": [[4.96, 0, 0], [0, 4.96, 0], [0, 0, 6.16]]}, {"site": "O1", "mean": -2.82, "tensor": [[-0.94, 0, 0], [0, -0.94, 0], [0, 0, -6.58]]}, {"site": "O2", "mean": -2.66, "tensor": [[-1.89, 0, 0], [0, -4.11, 0], [0, 0, -1.98]]}, {"site": "S", "mean": -2.26, "tensor": [[-2.44, 0, 0], [0, -2.44, 0], [0, 0, -1.9]]}]}, "structure": {"cell": {"a": 3.91, "c": 23.669}, "sites": [["Y", "4e", 0, 0, 0.328], ["Hf", "4e", 0, 0, 0.0821], ["O", "2a", 0, 0, 0], ["O", "8g", 0, 0.5, 0.1071], ["S", "4e", 0, 0, 0.2073]], "relaxed_in": "r²SCAN", "starting_structure": "a calculated one from the Alexandria database"}, "ground_state": {"method": "r²SCAN", "program": "dft", "energy_above_hull_meV_per_atom": 26, "magnetic_order": "none"}, "notes_on_the_results": {"notes": ["Those differ slightly, which adds to the error of any difference between the runs, and can by itself fail a check.", "The field's k-mesh was a little too coarse. So HSE06's response is corrected by two thirds of the change that r²SCAN shows from that mesh to a converged one, since HSE06's electronic permittivity changed by about that share in our tests. Uncorrected, the mean electronic permittivity is 4.52."]}, "run_times": {"this_property": ["HSE06 single point (11 atoms, 25 k-points): 7 s on 16 vCPUs (AMD EPYC).", "HSE06 DFPT permittivity and Born charges with their ground state (11 atoms, 25 k-points): 4.5 min on 16 vCPUs (AMD EPYC).", "r²SCAN DFPT permittivity and Born charges with their ground state (11 atoms, 25 k-points): 50 s on 4 vCPUs (AMD EPYC).", "r²SCAN DFPT permittivity and Born charges with their ground state (11 atoms, 100 k-points, further k-points of its own for the field's response): 13 s on 16 vCPUs (AMD EPYC).", "Together these used 80 vCPU-minutes."]}}